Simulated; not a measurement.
{"material": "amorphous As₃₃Se₆₇", "nominal_atomic_percent": {"As": 33.0, "Se": 67.0}, "how_its_cells_were_made": "A learned potential (a NEP) cooled 6 melts of about 100 atoms (starting temperature 1200 K) at 0.7 K/ps, under 0.3 GPa, and another, PET-MAD, annealed them. VASP, in r²SCAN+rVV10 without spin, then relaxed each glass's atoms and volume at 0 K. The melts were cooled under a load, which was chosen to bring six trial glasses near their measured densities. So fast a quench leaves more disorder than a real glass has, and the composition may really crystallise or unmix.", "cell": "Number 5 of 6. One cell's values scatter about the glass's.", "atoms_in_the_cell": {"As": 32, "Se": 65}, "structure": {"method": "A learned potential's quench, last relaxed in r²SCAN+rVV10 by our DFT code.", "cubic_cell_side_angstrom": 14.23, "positions_angstrom": {"As": [[11.13, 12.07, 6.74], [6.53, 3.28, 1.78], [12.97, 9.3, 5.41], [6.92, 2.19, 9.86], [0.58, 6.48, 10.49], [10.11, 2.09, 0.25], [4.34, 6.33, 8.99], [8.41, 11.28, 12.31], [10.13, 2.5, 11.06], [13.06, 3.67, 10.94], [13.55, 13.68, 9.19], [5.59, 7.81, 12.25], [12.05, 13.95, 2.04], [9.21, 2.19, 3.77], [7.12, 8.78, 6.15], [13.53, 3.01, 3.56], [4.87, 0.61, 13.85], [0.92, 1.05, 6.4], [0.55, 10.03, 10.77], [12.49, 12.09, 11.78], [5.81, 7.16, 1.31], [7.74, 13.59, 5.9], [4.09, 11.17, 14.03], [0.1, 6.42, 3.73], [9.17, 6.42, 8.39], [12.7, 10.67, 0.94], [9.66, 5.7, 4.26], [4.64, 13.79, 4.16], [8.48, 13.21, 9.48], [3.68, 2.74, 9.11], [9.09, 9.72, 2.23], [1.79, 4.63, 1.4]], "Se": [[0.48, 8.85, 3.81], [3.66, 6.71, 11.28], [0.43, 11.55, 12.63], [11.19, 12.0, 13.8], [8.43, 9.03, 13.18], [6.79, 2.46, 4.05], [9.05, 7.91, 11.24], [9.0, 0.66, 1.9], [12.44, 1.48, 0.45], [9.97, 4.23, 7.62], [4.07, 3.16, 11.5], [8.99, 9.36, 4.64], [7.43, 6.44, 6.69], [0.63, 4.71, 12.14], [14.02, 12.51, 1.74], [13.27, 11.69, 5.62], [7.67, 11.91, 7.61], [9.93, 13.15, 4.92], [13.93, 5.87, 1.41], [3.06, 10.91, 6.0], [13.99, 8.4, 7.47], [1.62, 11.81, 7.69], [3.53, 7.63, 0.42], [3.01, 9.69, 1.43], [9.12, 0.89, 12.61], [5.82, 3.42, 8.16], [8.69, 1.19, 8.53], [0.63, 1.43, 8.8], [5.23, 8.52, 4.65], [6.52, 12.26, 4.27], [7.54, 12.34, 0.07], [2.55, 4.77, 8.45], [11.3, 4.78, 5.77], [11.34, 7.11, 3.29], [2.97, 9.98, 10.56], [0.01, 8.15, 12.15], [11.72, 14.21, 7.69], [12.04, 9.0, 8.65], [2.77, 12.22, 4.1], [8.27, 4.0, 10.72], [9.75, 4.11, 2.41], [3.4, 13.28, 0.8], [6.45, 5.94, 13.58], [11.14, 10.85, 2.82], [3.15, 1.92, 6.04], [3.03, 12.13, 9.53], [4.55, 0.08, 6.5], [3.31, 8.22, 7.87], [11.25, 4.06, 12.55], [10.36, 8.15, 7.22], [3.91, 7.03, 5.89], [3.11, 1.14, 12.29], [6.38, 13.46, 10.71], [10.09, 7.64, 1.39], [12.79, 5.55, 9.49], [4.37, 2.39, 1.18], [12.78, 0.23, 11.35], [6.91, 7.54, 10.22], [12.66, 0.85, 4.09], [0.17, 3.26, 5.85], [5.71, 5.3, 2.84], [1.2, 2.41, 2.26], [2.4, 5.74, 3.46], [6.39, 11.1, 10.95], [6.11, 10.75, 1.02]]}}, "density": {"method": "The volume that VASP's r²SCAN+rVV10 gave after the learned potential's quench.", "known_error": "It was about 4% under the measured density in 32 chalcogenide glasses and films.", "g_per_cm3": 4.34}, "thermal_conductivity": {"method": "Calculated by the harmonic theory of Allen and Feldman, in r²SCAN+rVV10 without spin, by our plane-wave PAW DFT code. That relaxed the cell's atoms again at its volume, to 0.003 eV/Å, and found its force constants by perturbation theory, at 300 eV and Γ. They were interpolated to 4×4×4 wavevectors, with the long-ranged forces of the Born charges. A mode's diffusivity sums its couplings to the others by the heat flux, and we gave that sum's delta function a Gaussian's standard deviation of 0.38 meV, which is four spacings of the lower half of the modes. The modes have Bose–Einstein statistics, and the structure is frozen at every temperature. Anharmonicity, the long free paths of sound waves, any electrons' heat and a film's interfaces are left out.", "known_error": "It usually reads low, and it failed its check on changes. For about 35 chalcogenide glasses and films at room temperature, it gave a median of about 0.75 of the measured value, and 0.6 to 1.15 for eight in ten. Most bulk selenides read about 0.7, as did Ge₂Sb₂Te₅, the best-measured film, while one laboratory's films and two Te-rich glasses mostly read high. It followed the changes among bulk Ge–Ga–Se glasses, but among like tellurides it did worse than assuming none. Other temperatures are unchecked, and many such glasses soften or crystallise below 600 K.", "at_300_k_w_per_m_k": 0.154, "along_x_y_and_z_at_300_k_w_per_m_k": [0.139, 0.168, 0.156], "by_temperature_w_per_m_k": {"100 K": 0.138, "150 K": 0.147, "200 K": 0.151, "250 K": 0.153, "300 K": 0.154, "400 K": 0.156, "500 K": 0.156, "600 K": 0.157}}, "dielectric_response": {"method": "Perturbation theory in r²SCAN+rVV10 by our DFT code, on one shifted k-point, with the ions' part from the harmonic modes at Γ. One soft mode can dominate that part in a cell.", "known_error": "These weren't checked against measurements, and defect levels in a quenched cell's gap can inflate them. In 99 chalcogenide cells the electronic constant was a median 6% above that of a method in VASP, and the static one 9%.", "electronic_dielectric_constant": 7.9, "static_dielectric_constant": 10.2, "mean_born_charges_e": {"As": 1.77, "Se": -0.87}}, "run_times": ["r²SCAN+rVV10 relaxation, perturbation theory with a field and Allen–Feldman sums in our DFT code (97 atoms): 1,087 s on 16 vCPUs (AMD EPYC)."]}